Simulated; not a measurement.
{"formula": "Sr2Mg6Au3", "space_group": "P-62m", "property": "electric field gradients and quadrupole couplings", "method": {"name": "r²SCAN", "program": "dft", "known_error": "These runs use's own PAW data, which differ from the ground state's."}, "notes": ["The gradients are for atoms at rest. Vzz is the tensor's principal value of largest size. A coupling is the size of eQVzz/h, for the isotope's tabulated quadrupole moment Q (Stone, IAEA, INDC(NDS)-0833, 2021). A site's number counts its element's sites in the structure's order.", "Spin–orbit coupling is left out, which can move the gradients at and beside Au. In our tests it moved some heavy elements' by next to nothing, and Bi's in Bi₂Se₃ by over half."], "caution": "Some of these results are doubtful; see the notes after them.", "values": {"sites": {"Sr": {"Vzz_1e21_V_per_m2": -1.22, "asymmetry": 0.0, "isotope": "87Sr", "quadrupole_coupling_size_MHz": 9.03, "highest_NQR_line_MHz": 1.51}, "Mg1": {"Vzz_1e21_V_per_m2": 0.82, "asymmetry": 0.83, "isotope": "25Mg", "quadrupole_coupling_size_MHz": 3.96, "highest_NQR_line_MHz": 1.08}, "Mg2": {"Vzz_1e21_V_per_m2": 0.99, "asymmetry": 0.29, "isotope": "25Mg", "quadrupole_coupling_size_MHz": 4.78, "highest_NQR_line_MHz": 1.41}, "Au": {"Vzz_1e21_V_per_m2": -8.79, "asymmetry": 0.38, "Vzz_axis": "at right angles to c (towards a neighbouring Mg)", "isotope": "197Au", "quadrupole_coupling_size_MHz": 116, "highest_NQR_line_MHz": 59.5}}}, "structure": {"cell": {"a": 8.466, "c": 4.455}, "sites": [["Sr", "2c", "1/3", "2/3", 0], ["Mg", "3f", 0.2056, 0, 0], ["Mg", "3g", 0.7052, 0, 0.5], ["Au", "3g", 0.3803, 0, 0.5]], "relaxed_in": "r²SCAN", "starting_structure": "a calculated one from the Alexandria database"}, "ground_state": {"method": "r²SCAN", "program": "dft", "energy_above_hull_meV_per_atom": 100, "magnetic_order": "none"}, "notes_on_the_results": {"notes": ["By Löwdin's projections in the DFT code, Au's d orbitals hold 9.80 electrons, and dxy + dx²−y² − (dxz + dyz)/2 − dz² is −0.01, with z along the axis of Vzz. These counts move charge from anions to cations, so they compare only between sites with like neighbours, and to about 0.03 electron. A positive imbalance makes Vzz more positive, but uneven p orbitals, which aren't counted, often outweigh it.", "The gradient at Au is less sure than the known error says. Those of linear gold(I) were 11 to 38% too small, and those of square-planar gold(III) up to 1.9 mm/s off, most of all where the measured one is near zero.", "At Sr, Mg1 and Mg2, a coarser mesh of k-points may change the gradient by up to a quarter, or by 0.04 × 10²¹ V/m² where it is small.", "Where the asymmetry is near 1, Vzz's sign and axis say little."]}, "run_times": {"this_property": ["r²SCAN single point with electric field gradients (11 atoms, 896 k-points): 96 s on 4 vCPUs (Intel Xeon).", "r²SCAN single point with electric field gradients on a coarser k-mesh as a check (11 atoms, 396 k-points): 40 s on 4 vCPUs (Intel Xeon).", "r²SCAN single point (11 atoms, 396 k-points): 68 s on 4 vCPUs (Intel Xeon).", "Together these used 14 vCPU-minutes."]}}